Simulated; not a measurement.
{"formula": "BaAlSi5O2N7", "space_group": "P1", "property": "lattice thermal conductivity", "of": {"temperature_K": 300}, "method": {"name": "the phonons' Boltzmann equation with three-phonon, four-phonon and isotope scattering, and wave-like tunnelling between branches, on forces from r²SCAN", "program": "The DFT code, phono3py 4.13 and FourPhonon 1.3, with our own scripts for the force constants", "known_error": "In our test of r²SCAN near 300 K on 44 crystals that are bonded in three dimensions, it lay typically 13% above single crystals' measured values and 50% above polycrystals', and one in ten was off by a factor of 2."}, "notes": ["The crystal is taken as perfectly ordered, and any mixing of its elements on one kind of site, as in a solid solution, would usually lower the conductivity, and greatly if their masses differ widely.", "The conductivity is a mean over directions, for the perfect lattice as it is at 0 K, whether or not that survives to this temperature.", "The force constants were fitted to the forces in 296 randomly displaced supercells, with Born charges found by perturbation theory with r²SCAN.", "The strongest bonds set the cubic forces' share, which says little of a loosely held atom.", "The carriers' medians are weighted by the heat that each mode carries, and that of the free path needn't be the product of the other two. These medians follow whichever modes still carry the heat, so more scattering can raise them.", "Branches are counted from the lowest at each wavevector.", "The phonons' mesh has 441 wavevectors, and a listed mode's share of the heat is that of all its equivalent wavevectors together. The modes nearest Γ also stand for the longer waves that the mesh misses, so their shares, and those of the lowest frequencies, depend on the mesh.", "Tunnelling between branches is in the conductivity, and is left out of the shares of the heat and of the medians.", "Wavevectors q are in the reciprocal axes of the conventional cell.", "The remaining notes are on the crystal's structure and ground state.", "The gap in r²SCAN is typically 20 to 30% too narrow, by our tests."], "structure": {"cell": {"a": 4.897, "b": 6.78, "c": 6.821, "alpha": 74.51, "beta": 69.67, "gamma": 69.05}, "sites": [["Ba", "1a", 0, 0, 0], ["Al", "1a", 0.6222, 0.5063, 0.1564], ["Si", "1a", 0.1222, 0.3089, 0.3432], ["Si", "1a", 0.2879, 0.8325, 0.4861], ["Si", "1a", 0.3041, 0.4394, 0.8636], ["Si", "1a", 0.6166, 0.1175, 0.5443], ["Si", "1a", 0.792, 0.632, 0.6676], ["O", "1a", 0.4166, 0.7503, 0.2563], ["O", "1a", 0.8739, 0.4753, 0.4996], ["N", "1a", 0.0155, 0.0753, 0.4591], ["N", "1a", 0.0393, 0.4202, 0.1075], ["N", "1a", 0.115, 0.6594, 0.6928], ["N", "1a", 0.4388, 0.1998, 0.7807], ["N", "1a", 0.4883, 0.2759, 0.3293], ["N", "1a", 0.5721, 0.5298, 0.8965], ["N", "1a", 0.5716, 0.8688, 0.5577]], "relaxed_in": "r²SCAN", "starting_structure": "a calculated one from the Materials Project"}, "values": {"conductivity_W_per_m_K": 7.0, "conductivity_by_axis_W_per_m_K": {"a": 7.9, "b": 6.6, "c": 6.4}, "isotopically_pure_conductivity_W_per_m_K": 7.0, "conductivity_in_100_nm_grains_W_per_m_K": 5.9, "conductivity_by_axis_within_one_100_nm_grain_W_per_m_K": {"a": 6.9, "b": 5.6, "c": 5.3}, "frequency_below_which_heat_is_carried_in_100_nm_grains_cm-1": {"50%": 214, "90%": 456}, "percent_of_heat_by_the_lowest_three_branches_in_100_nm_grains": 11, "lattice_thermal_diffusivity_mm2_per_s": 3.5, "isochoric_heat_capacity_MJ_per_m3_K": 1.99, "heat_carriers": {"median_free_path_nm": 9.2, "median_speed_km_per_s": 3.0, "median_lifetime_ps": 3.2, "percent_of_heat_capacity_that_carries_half_the_heat": 7.3}, "frequency_below_which_heat_is_carried_cm-1": {"50%": 197, "90%": 439}, "percent_of_heat_by_frequency_cm-1": {"0 to 100": 24, "100 to 200": 27, "200 to 300": 21, "300 to 400": 13, "400 to 500": 8, "500 to 600": 5, "over 600": 2}, "percent_of_heat_by_branch": {"1": 9, "2": 6, "3": 3, "4": 10, "5": 10, "6": 6, "7 to 48": 55}, "modes_that_carry_the_most_heat": [{"branch": 1, "at": "q = (0, 1/7, 0)", "equivalent_wavevectors": 2, "frequency_cm-1": 33, "speed_km_per_s": 3.6, "lifetime_ps": 52, "percent_of_heat": 1.7}, {"branch": 1, "at": "q = (0, 1/7, 1/7)", "equivalent_wavevectors": 2, "frequency_cm-1": 38, "speed_km_per_s": 3.2, "lifetime_ps": 64, "percent_of_heat": 1.6}, {"branch": 1, "at": "q = (1/9, 0, 1/7)", "equivalent_wavevectors": 2, "frequency_cm-1": 39, "speed_km_per_s": 3.6, "lifetime_ps": 47, "percent_of_heat": 1.5}, {"branch": 1, "at": "q = (0, 0, 1/7)", "equivalent_wavevectors": 2, "frequency_cm-1": 32, "speed_km_per_s": 3.1, "lifetime_ps": 50, "percent_of_heat": 1.2}, {"branch": 1, "at": "q = (1/9, 0, 0)", "equivalent_wavevectors": 2, "frequency_cm-1": 40, "speed_km_per_s": 3.6, "lifetime_ps": 35, "percent_of_heat": 1.2}, {"branch": 2, "at": "q = (1/9, 0, 1/7)", "equivalent_wavevectors": 2, "frequency_cm-1": 47, "speed_km_per_s": 3.5, "lifetime_ps": 38, "percent_of_heat": 1.2}, {"branch": 2, "at": "q = (1/9, 0, 0)", "equivalent_wavevectors": 2, "frequency_cm-1": 43, "speed_km_per_s": 4.2, "lifetime_ps": 20, "percent_of_heat": 0.9}, {"branch": 2, "at": "q = (0, 0, 1/7)", "equivalent_wavevectors": 2, "frequency_cm-1": 36, "speed_km_per_s": 4.4, "lifetime_ps": 18, "percent_of_heat": 0.9}], "heat_capacity_weighted_anharmonic_linewidth_percent_of_frequency": 0.92, "cubic_forces_at_classical_thermal_displacements_percent_of_harmonic": 12, "four_phonon_percent_of_heat_carrying_phonons_scattering": 12, "tunnelling_percent_of_conductivity": 4}, "ground_state": {"method": "r²SCAN", "program": "dft", "energy_above_hull_meV_per_atom": 0, "magnetic_order": "none"}, "notes_on_the_results": {"notes": ["The conductivity would be 25% higher without four-phonon scattering, and 1% lower in the relaxation-time approximation. The rise without four-phonon scattering is more than those collisions' share suggests, partly since it rests on modes with little other scattering, which are sampled coarsely.", "Our own correction for the longest sound waves, which phono3py's mesh samples poorly, gives 6% of the conductivity.", "The grains' walls are taken to scatter every phonon. The conductivity in grains includes 0.29 W/(m K) of tunnelling, which was calculated again with the walls' scattering added to the modes' widths. The values by axis within one grain include tunnelling.", "Tunnelling isn't calculated again for the mean values without four-phonon scattering and with one isotope of each element, but is held at 0.28 W/(m K).", "By the fitted force constants, the lowest optical mode at Γ is 58 cm⁻¹, with 67% of its kinetic energy on Ba, 15% on Si and 13% on N; and the lowest mode of the waves that double the cell, at q = (0, 0, 1/2), is 45 cm⁻¹, with 97% of its kinetic energy on Ba. A mode can be low because its atoms are heavy, so these shares needn't show which atom is held most loosely.", "A separate calculation of its harmonic spectrum, by frozen waves, found no imaginary mode at its own wavevectors."]}, "run_times": {"this_property": ["Drawing of randomly displaced supercells: 7 s on 4 vCPUs (AMD EPYC).", "r²SCAN single point, 170 runs: from 10 s (48 atoms, 4 k-points) to 24 s (48 atoms, 2×2×2 k-mesh) on 4 vCPUs (AMD EPYC), summing to 47 min.", "r²SCAN single point, 130 runs: from 5 s (80 atoms, 4 k-points) to 16 s (80 atoms, 2×2×2 k-mesh) on 16 vCPUs (AMD EPYC), summing to 19 min.", "r²SCAN DFPT permittivity and Born charges with their ground state (16 atoms, 60 k-points, further k-points of its own for the field's response): 15 s on 16 vCPUs (AMD EPYC).", "phono3py and FourPhonon, phonon Boltzmann transport with three-phonon scattering and randomly sampled four-phonon processes, after a fit of force constants to given forces (16 atoms, 441 three-phonon q-points): 19 min on 32 vCPUs (AMD EPYC).", "Together these used 18 vCPU-hours."]}}